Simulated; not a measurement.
{"fragment": "RuCl4", "formula": "RuCl4", "covered_by": "CH3*, 7 in the cell, or 6.5 a nm²", "face": "RuAl(100)", "about": "Part of a network of reactions for the thermal atomic layer deposition of RuAl on itself. The slab was cut from the crystal at rev-vdW-DF2's lattice (a = 2.993 Å), and is 8.8 Å thick, with its lowest 57% of atoms held and Al outermost. In rev-vdW-DF2 it had the lowest surface energy of 8 endings of 5 low-index faces that aren't polar, each in its smallest cell, at chemical potentials midway between those of the film's equilibria with its two neighbouring solids. In rev-vdW-DF2's tests of this slab with Cl, CO and an adatom, a finer k-mesh than the energies' moved an energy of adsorption by up to 0.02 eV (0.9%), a wider cell (where the site was the same) by 0.02 eV (0.9%), and more held layers by 0.02 eV (1.2%), where the percentages are of those energies' mean size.", "method": "Plane-wave PAW DFT in our DFT code. rev-vdW-DF2 made the structures and vibrations, from starts that learned potentials proposed, and r²SCAN+rVV10, optB88-vdW and RPBE are single points on those structures. optB88-vdW is close kin to rev-vdW-DF2, so their agreement shows little. RPBE has no dispersion, so it binds large fragments too weakly, to the slab and to each other. A star marks what is adsorbed. Energies are electronic, with no zero-point energy unless they say so. PET-MAD ran with D3 dispersion. The slab is Al48Ru36, with its lowest 48 atoms held, in a cell of 1.07 nm² by 25 Å, with a dipole correction. Its k-mesh is 2×2 shifted for structures and 3×3 for energies, which are extrapolated from a Gaussian smearing of 0.2 eV. Each energy had a search for lower electronic states. rev-vdW-DF2's also tested for a magnet, and the other methods have spin only where it found one. In a bond or a structure the slab's atoms are marked (s) and the layer's (l), and z is from the slab's highest atom under the layer alone. Atoms count as bonded within 1.22 times the sum of their covalent radii plus 0.1 Å, and hollows of different stacking aren't told apart. Wavenumbers are with the slab held still, so by the reduced mass the stretch of a bond to one of its atoms is too low, by up to about half where that atom is much the lighter. The layer is held still too, so the stretch of a heavy atom's bond to one of its light atoms can be several times too low. The layer's copies are spectators, and whatever the equation names is added to them. Every structure has that same count, which stay whole on the slab but are arranged anew, and its energy is taken against the layer alone, as its own search arranged it, which needn't be the lowest way. What is added can squeeze the spectators into the rest of a small cell, which can cost more than on a wide face at this coverage. Only a metal atom that is added, bare or in a complex, may bond to spectators, and not if one of its ligands is their like. Any other bond to one counts as another species, and so as another step. Whether such a layer would form, or last at a process's temperature, isn't tested here.", "the_layer_alone_in_rev-vdW-DF2": {"copies_by_their_bonds": {"C to 1 Al": 7}}, "known_errors": ["Against 9 binding energies of H, O and small molecules on Ru, Rh and Ir, derived from measurements, the mean absolute error was 0.33 eV (29% of the mean size) in rev-vdW-DF2, 0.49 (43%) in r²SCAN+rVV10, 0.33 (29%) in optB88-vdW and 0.29 (25%) in RPBE. In rev-vdW-DF2, all of them were too strong. RPBE's error is mostly that of NH₃ and two alkanes, which it binds too weakly or not at all. In rev-vdW-DF2, 7 differences between them of over 0.2 eV (0.61 on average) were 25% off, and 100% had the right sign. So rev-vdW-DF2 missed our pass mark (0.2 eV and 25%, with differences under 50% off and 85% right in sign). Trends between faces are barely tested. No measured case had a halogen, a precursor or a large ligand, or was on Mo or a compound.", "In all 26 whole reactions that were checked against tabulated enthalpies (of metal halides, carbonyls and RuO₄), all four methods put the way from the gaseous precursor to the film too far uphill, by a mean 1.6 to 1.9 eV a molecule (47% to 57% of the mean size). Their spread doesn't show this error, and how it's shared among the steps is unknown.", "That check is of clean faces. Among spectators only two values were checked, water's binding among O on Ru and CO's barrier to burning among O on Rh (with 0.44 of a layer, against the measured 0.5), and the mean absolute error was 0.18 eV (20% of the mean size) in rev-vdW-DF2, 0.33 (37%) in r²SCAN+rVV10, 0.18 (21%) in optB88-vdW and 0.27 (30%) in RPBE. These are too few for a pass.", "A lower arrangement may exist. A fragment that is no step's reactant has seldom had such a start.", "Of 161 random states and tops on covered faces, a search twice as long from another seed found one lower by over 0.1 eV for 29 (18%), by 1.12 eV at most, and only a higher one for 25. It found one for 1 of the 2 that had none.", "In 14 random cases with no spin in the narrower cells, VASP's r²SCAN+rVV10 gave the saddles' heights over their two ends within 0.008 eV of this program's on average (1.0% of their mean size), and 0.04 eV at worst."], "search": "The learned potential PET-MAD relaxed 56 starts, and then 32 changes to the lowest. The starts brought the free molecule down onto the layer or into a hole in it, or took its poses from the clean face, so a lower form may lie behind a barrier. Another learned potential relaxed the lowest again. DFT relaxed 5 of the proposed structures. The given state is from one that was taken from the path of a step.", "reaction": "RuCl4(g) → RuCl4*", "its_energy_eV": {"covered": {"rev-vdW-DF2": -2.72, "r²SCAN+rVV10": -2.94, "optB88-vdW": -2.73, "RPBE": 0.07, "range": "3.01 eV, 142% of their mean size (0.22 eV without RPBE)", "signs": "differ, but only by RPBE's"}, "clean": {"rev-vdW-DF2": -6.84, "r²SCAN+rVV10": -7.04, "optB88-vdW": -6.94, "RPBE": -5.5}}, "rise_from_the_clean_face_eV": {"rev-vdW-DF2": 4.12, "r²SCAN+rVV10": 4.1, "optB88-vdW": 4.21, "RPBE": 5.57, "range": "1.47 eV, 33% of their mean size (0.11 eV without RPBE)", "signs": "agree"}, "entrance": "PET-MAD pressed the molecule through the layer onto the slab and lifted it off in several ways, and DFT relaxed only the highest point of the lowest one or two, with the height of its centre held and springs that keep its bonds from stretching far, which can raise it. A point whose layer then moved by over 0.8 Å is passed over, so the easiest way in may be lower. It lay 3.4 Å from the slab, and at -0.38 eV against the free molecule in rev-vdW-DF2. So no clear barrier over the gas was seen, but the potential may hide one further in. In rev-vdW-DF2 it takes 0.5 eV/Å to hold it there, so it's on a steep slope, and the top lies elsewhere. The layer moved by up to 0.4 Å in that relaxation, so a point further in may lie higher.", "in_rev-vdW-DF2": {"bonded": "Ru to 3 Al; Cl to 1 Al (×3)", "bonded_on_the_clean_face": "Ru to 4 Al; Cl to 1 Al (×4)", "bonds_to_the_slab_Å": {"Ru1–Al(s)": [2.51, 2.8, 2.93], "Cl2–Al(s)": [2.22], "Cl3–Al(s)": [2.25], "Cl4–Al(s)": [2.25]}, "own_bonds_Å": {"Ru1–Cl2": 2.4, "Ru1–Cl3": 2.33, "Ru1–Cl4": 2.38, "Ru1–Cl5": 2.25}, "bader_charge_e": -2.29, "bader_charges_e": {"Ru1": 0.1, "Cl2": -0.67, "Cl3": -0.66, "Cl4": -0.68, "Cl5": -0.39}, "work_function_eV": {"the_layer_alone": 5.05, "with_it": 5.7}, "to_the_nearest_spectators_Å": ["Cl3–H(l) 2.36", "Cl3–H(l) 2.40", "Cl3–H(l) 2.55"], "structure_Å": "Ru1 0.00 0.00 1.69; Cl2 -2.23 -0.85 1.91; Cl3 0.61 -2.24 1.95; Cl4 -0.81 2.20 2.07; Cl5 1.31 0.36 3.49; Al(s) 0.05 -2.22 -0.22; Al(s) -0.83 1.93 -0.17; Al(s) 1.63 0.26 -0.20; Al(s) -2.53 -0.56 -0.27; H(l) 1.80 -4.20 2.48; H(l) -1.29 -3.67 2.31; H(l) 3.11 -1.85 2.29"}, "notes": ["Each method takes the free molecule at its own lowest spin, with 0 unpaired electrons in rev-vdW-DF2, but 4 in r²SCAN+rVV10. On the surface they all began from rev-vdW-DF2's spin, so one that favours another may bind it too weakly, by up to several tenths of an eV."], "run_times": ["a search for a fragment's layers with the learned potential PET-MAD (140 atoms): 3,608 s on 16 vCPUs (AMD EPYC).", "anneals by molecular dynamics, and relaxations with a learned potential, and not DFT (112 atoms): 121 s on one shared H100.", "relaxations with a learned potential, and not DFT, 2 runs (112 to 117 atoms): 1 to 2 s each on one shared H100.", "rev-vdW-DF2 relaxation of a slab in our DFT code, 10 runs (112 to 117 atoms): 65 to 445 s each on 16 vCPUs (AMD EPYC, Intel Xeon).", "rev-vdW-DF2 single point on a slab in our DFT code, with a search for lower electronic states, 6 runs (112 to 117 atoms): 34 to 607 s each on 16 vCPUs (AMD EPYC, Intel Xeon).", "a search for a fragment's poses with the learned potential PET-MAD (89 atoms): 289 s on 16 vCPUs (AMD EPYC).", "a search for a fragment's poses among spectators with the learned potential PET-MAD (117 atoms): 1,100 s on 16 vCPUs (Intel Xeon).", "r²SCAN+rVV10 single point on a slab in our DFT code, with a search for lower electronic states, 4 runs (112 to 117 atoms): 115 to 257 s each on 16 vCPUs (AMD EPYC, Intel Xeon).", "optB88-vdW single point on a slab in our DFT code, with a search for lower electronic states, 4 runs (112 to 117 atoms): 51 to 68 s each on 16 vCPUs (AMD EPYC).", "RPBE single point on a slab in our DFT code, with a search for lower electronic states, 4 runs (112 to 117 atoms): 37 to 100 s each on 16 vCPUs (AMD EPYC, Intel Xeon).", "rev-vdW-DF2 single point on a slab in our DFT code, with a search for lower electronic states (117 atoms): 254 s on 32 vCPUs (Intel Xeon).", "rev-vdW-DF2 force constants of an adsorbate by finite differences in our DFT code (117 atoms): 298 s on 16 vCPUs (AMD EPYC).", "rev-vdW-DF2 relaxation with a molecule's height held in our DFT code, with the learned potential PET-MAD choosing the steps, 2 runs (117 atoms): 284 to 320 s each on 16 vCPUs (Intel Xeon)."]}